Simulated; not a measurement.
{"property": "how strain changes a hop's barrier", "host": "bcc W", "formula": "W", "defect": "Ag on a site of W paired with a vacancy of W", "symbol": "Ag_W–v_W", "method": "Plane-wave PAW DFT, in a supercell of 128 sites with 4×4×4 k-points, Methfessel–Paxton smearing of 0.2 eV and the defect's own symmetry, at 0 K and without vibrations, dispersion or spin–orbit coupling. The starts are the lowest form and the highest saddle of the lowest path for long-range travel that a search with elastic bands had found in r²SCAN, without strain and with an older build. That path keeps the vacancy within 4.5 Å of the guest. PBEsol relaxed the atoms to 0.005 eV/Å without strain, and to 0.01 at each strain of the series. The saddle, to twice those forces, came from a minimum-mode search on 2×2×2 k-points that tested its curvature and order once but not its ends, and was mostly followed by relaxations across that mode and our own Newton steps along it. r²SCAN and RPBE each moved the atoms again, without strain. Each method has its own lattice and elastic constants, and its cutoff's middle is 390 eV in PBEsol, 450 eV in r²SCAN and 390 eV in RPBE. Each relaxed cell was searched for lower electronic states of that symmetry. A strained one starts from the unstrained structure and magnetic order, so another form may come lower under strain. Dipoles come from the stress less the perfect supercell's, averaged over the defect's own symmetry.", "known_error": "This kind missed its check against measurements. The main methods missed five measured migration volumes, all small and four of them in metals, by 93% of their mean size on average, and one in its sign. PBEsol came within 15% on average of ten activation volumes of diffusion in Cu, Ag, Au and Al, but those are mostly the vacancy's formation. Five interstitials' anisotropies at rest in bcc metals came within 4% on average, though four were measured only as one range. No compound or saddle's anisotropy was checked. The k-mesh suits the barrier and the migration volume, in which its error mostly cancels, but is coarse for each state's own relaxation volume and dipole. ", "definitions": "Strain and stress are positive in tension. The conventional cell's a lies along x and its b in the plane of x and y, and tensors are listed as xx, yy, zz, yz, xz and xy. The elastic dipole is minus the formation energy's slope in the strain, with the atoms' chemical potentials fixed. The relaxation volume is that energy's slope in the pressure, where 1 Å³ is 6.24 meV/GPa. It's the crystal's change of volume at a fixed number of sites. An atom's listed neighbours are only its nearest, and may leave out bonds that are over about a tenth longer. So these volumes and the series leave out the new site that a vacancy's atom may take elsewhere, which its formation volume and enthalpy would include. The barrier is the saddle's energy over the lowest form's, which needn't lie beside it, and leaves out the defect's formation. The migration dipole is the saddle's less the mean over the lowest form's orientations, and a positive migration volume means that pressure raises the barrier. Under biaxial strain the crystal is a film on the named plane with a free face, and under uniaxial stress a bar along the named direction with free sides, both by linear elasticity. Slopes are for the printed orientation under each equivalent plane or direction. The series takes at each sign the one that lowers the energy most, as if the defect could turn, and does so for the form and the saddle separately, so it gives the easiest copy of this hop, which needn't be enough for long-range travel. The barrier's slopes hold only while a strain splits the lowest form's orientations by less than kT.", "notes": ["At a biaxial strain of +2% in PBEsol, the saddle may have changed its form, as an atom moved 0.50 Å and its energy is 21 meV higher than the stresses account for."], "host_crystal": {"space_group": "Im-3m", "a_b_c_Å": {"PBEsol": [3.154, 3.154, 3.154], "r²SCAN": [3.169, 3.169, 3.169], "RPBE": [3.197, 3.197, 3.197]}, "volume_per_atom_Å3": {"PBEsol": 15.69, "r²SCAN": 15.91, "RPBE": 16.34}, "bulk_modulus_GPa": {"PBEsol": 322, "r²SCAN": 319, "RPBE": 293}, "elastic_constants_in_PBEsol_GPa": {"C11": 549, "C12": 209, "C44": 149}}, "lowest_form": {"structure_in_PBEsol": {"point_group_within_0.04_Å": "3m", "in_words": "One Ag has 9 W at 2.70 to 2.95 Å, and lies 0.31 Å from a site of W, which in the perfect crystal has 8 neighbours at a mean 2.73 Å. A site of W, which in the perfect crystal has 8 neighbours at a mean 2.73 Å, is empty, with 1 Ag at 2.42 Å and 7 W at 2.69 to 2.70 Å from its middle.", "nearest_atoms_Å": ["Ag -0.70 -0.70 0.70", "W 2.24 -0.86 0.86", "W -0.86 2.24 0.86", "W -0.86 -0.86 -2.24", "W 2.25 -0.87 -2.25", "W 2.25 2.25 0.87", "W 2.25 2.25 -2.25", "W -0.87 2.25 -2.25", "W -2.49 0.73 -0.73", "W 0.73 0.73 2.49", "W 0.73 -2.49 -0.73", "W -2.45 -2.45 -0.70", "W 0.70 -2.45 2.45", "W -2.45 0.70 2.45"]}, "Bader_charges_and_volumes_in_PBEsol": "Ag -0.49 e and 16.8 Å³", "elastic_dipole_eV": {"PBEsol": [-10.4, -10.4, -10.4, 1.7, 1.7, -1.7], "r²SCAN": [-10.0, -10.0, -10.0, 1.6, 1.6, -1.6], "RPBE": [-8.3, -8.3, -8.3, 1.6, 1.6, -1.6]}, "relaxation_volume_Å3": {"PBEsol": -5.2, "r²SCAN": -5.0, "RPBE": -4.5}}, "saddle": {"structure_in_PBEsol": {"point_group_within_0.04_Å": "m", "in_words": "One Ag has 3 W at 2.68 to 2.69 Å and 6 W at 2.90 to 2.92 Å, and lies 0.45 Å from a site of W, which in the perfect crystal has 8 neighbours at a mean 2.73 Å. A site of W, which in the perfect crystal has 8 neighbours at a mean 2.73 Å, is empty, with 1 W at 1.59 Å, 1 Ag at 2.28 Å and 6 W at 2.66 to 2.76 Å from its middle. The host's other largest moves are W by 1.15 Å.", "nearest_atoms_Å": ["Ag -0.65 -0.65 0.67", "W 1.56 1.56 0.26", "W 2.20 -0.89 -2.19", "W -0.89 2.20 -2.19", "W 0.66 0.66 2.61", "W -2.55 0.68 -0.69", "W 0.68 -2.55 -0.69", "W -0.91 -0.91 -2.23", "W 2.23 -0.94 0.93", "W -0.94 2.23 0.93", "W 2.24 2.24 -2.26", "W 0.65 -2.51 2.49", "W -2.51 0.65 2.49", "W -2.48 -2.48 -0.66"]}, "Bader_charges_and_volumes_in_PBEsol": "Ag -0.46 e and 16.4 Å³", "elastic_dipole_eV": {"PBEsol": [-8.7, -8.7, -8.9, -1.7, -1.7, -4.2], "r²SCAN": [-8.0, -8.0, -8.1, -1.8, -1.8, -4.3], "RPBE": [-6.3, -6.3, -6.5, -1.5, -1.5, -3.9]}, "relaxation_volume_Å3": {"PBEsol": -4.4, "r²SCAN": -4.0, "RPBE": -3.5}}, "hop": {"largest_moves_between_its_ends": "W by (-1.5, -1.5, -1.6) Å", "barrier_eV": {"PBEsol": 1.76, "r²SCAN": 1.95, "RPBE": 1.71}, "migration_dipole_eV": {"PBEsol": [1.7, 1.7, 1.6, -1.7, -1.7, -4.2], "r²SCAN": [2.0, 2.0, 1.9, -1.8, -1.8, -4.3], "RPBE": [1.9, 1.9, 1.8, -1.5, -1.5, -3.9]}, "migration_volume_Å3": {"PBEsol": 0.8, "r²SCAN": 1.0, "RPBE": 1.0}, "slopes_of_the_barrier": {"meV_per_%_of_biaxial_strain": {"(1 1 0)": {"PBEsol": -95, "r²SCAN": -100, "RPBE": -93}, "(1 -1 0)": {"PBEsol": 58, "r²SCAN": 54, "RPBE": 49}, "(1 0 -1), (0 1 -1)": {"PBEsol": 11, "r²SCAN": 8, "RPBE": 5}, "(1 0 1), (0 1 1)": {"PBEsol": -50, "r²SCAN": -56, "RPBE": -51}}, "meV_per_%_of_strain_under_uniaxial_stress": {"[1 0 0], [0 1 0]": {"PBEsol": -8, "r²SCAN": -10, "RPBE": -9}, "[0 0 1]": {"PBEsol": -6, "r²SCAN": -8, "RPBE": -7}}}, "classical_rates_with_an_assumed_prefactor_of_1e13_per_s": {"at_400_°C": {"log10_of_hops_per_s": {"PBEsol": -0.2, "r²SCAN": -1.6, "RPBE": 0.2}, "factor_at_1_GPa_of_pressure": {"PBEsol": 0.92, "r²SCAN": 0.9, "RPBE": 0.89}, "range_of_the_methods_in_decades": 1.8}}}, "agreement_of_the_methods": "Each of the defect's volumes and slopes has 3 methods. Of the 9 that aren't close to zero, they agree on every sign, and their range is a median 20% of the largest size.", "series_in_PBEsol": {"hydrostatic_pressure": {"volume_change_%": [-1.5, 0.0, 1.5], "pressure_GPa": [5.0, 0.0, -4.67], "lowest_form": {"mean_distance_from_Ag_to_its_9_nearest_W_Å": [2.815, 2.832, 2.85], "mean_distance_from_an_empty_site_of_W_to_its_neighbours_Å": [2.644, 2.661, 2.679]}, "saddle": {"mean_distance_from_Ag_to_its_9_nearest_W_Å": [2.819, 2.835, 2.852], "mean_distance_from_an_empty_site_of_W_to_its_neighbours_Å": [2.505, 2.52, 2.535]}, "barrier_eV": [1.787, 1.763, 1.738]}, "biaxial_strain_on_(1 1 0)_unless_another_is_named": {"strain_%": [-2.0, -1.0, 0.0, 1.0, 2.0], "stress_GPa": [-12.59, -5.97, 0.0, 5.35, 10.14], "volume_change_per_unit_strain": 1.17, "lowest_form": {"plane": ["(1 -1 0)", "(1 -1 0)", null, "(1 1 0)", "(1 1 0)"], "mean_distance_from_Ag_to_its_9_nearest_W_Å": [2.812, 2.822, 2.832, 2.849, 2.865], "mean_distance_from_an_empty_site_of_W_to_its_neighbours_Å": [2.632, 2.647, 2.661, 2.674, 2.686]}, "saddle": {"plane": ["(1 -1 0)", "(1 -1 0)", null, "(1 1 0)", "(1 1 0)"], "mean_distance_from_Ag_to_its_9_nearest_W_Å": [2.821, 2.827, 2.835, 2.855, 2.885], "mean_distance_from_an_empty_site_of_W_to_its_neighbours_Å": [2.491, 2.506, 2.52, 2.526, 2.519]}, "barrier_eV": [1.679, 1.727, 1.763, 1.699, 1.67]}, "uniaxial_stress_along_[1 0 0]_unless_another_is_named": {"strain_%": [-1.0, 0.0, 1.0], "stress_GPa": [-4.45, 0.0, 4.21], "volume_change_per_unit_strain": 0.45, "lowest_form": {"mean_distance_from_Ag_to_its_9_nearest_W_Å": [2.827, 2.832, 2.838], "mean_distance_from_an_empty_site_of_W_to_its_neighbours_Å": [2.656, 2.661, 2.666]}, "saddle": {"direction": ["[0 0 1]", null, "[1 0 0]"], "mean_distance_from_Ag_to_its_9_nearest_W_Å": [2.83, 2.835, 2.84], "mean_distance_from_an_empty_site_of_W_to_its_neighbours_Å": [2.515, 2.52, 2.525]}, "barrier_eV": [1.763, 1.763, 1.749]}}, "run_times": ["PBEsol relaxation and search for lower states of the perfect supercell, in the DFT code (128 atoms): 61 s on 32 vCPUs (AMD EPYC).", "PBEsol relaxation and search for lower states, in the DFT code (127 atoms): 2,461 s on 32 vCPUs (Intel Xeon).", "PBEsol relaxations and searches for lower states under strain of the perfect supercell, in the DFT code, 5 runs (128 atoms): 158 to 628 s each on 32 vCPUs (AMD EPYC).", "PBEsol relaxations and searches for lower states under strain, in the DFT code, 3 runs (127 atoms): 1,536 to 4,588 s each on 32 vCPUs (Intel Xeon).", "PBEsol saddle search, in the DFT code (127 atoms): 720 s on 32 vCPUs (AMD EPYC).", "PBEsol saddle search and search for lower states, in the DFT code (127 atoms): 2,569 s on 32 vCPUs (AMD EPYC).", "PBEsol saddle searches and searches for lower states under strain, in the DFT code, 3 runs (127 atoms): 1,318 to 10,903 s each on 32 vCPUs (AMD EPYC, Intel Xeon).", "PBEsol saddle searches and searches for lower states under strain, in the DFT code, in which at least one calculation stopped for want of memory (127 atoms): 3,702 s on 32 vCPUs (Intel Xeon).", "r²SCAN relaxation and search for lower states of the perfect supercell, in the DFT code (128 atoms): 78 s on 32 vCPUs (AMD EPYC).", "r²SCAN relaxation and search for lower states, in the DFT code (127 atoms): 932 s on 32 vCPUs (AMD EPYC).", "r²SCAN saddle search and search for lower states, in the DFT code (127 atoms): 1,466 s on 32 vCPUs (AMD EPYC).", "RPBE relaxation and search for lower states of the perfect supercell, in the DFT code (128 atoms): 65 s on 32 vCPUs (AMD EPYC).", "RPBE relaxation and search for lower states, in the DFT code (127 atoms): 429 s on 32 vCPUs (AMD EPYC).", "RPBE saddle search and search for lower states, in the DFT code (127 atoms): 2,207 s on 32 vCPUs (Intel Xeon)."]}